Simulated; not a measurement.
{"formula": "CuGe2P3", "space_group": "Imm2", "property": "orbital make-up of the electronic states", "method": {"name": "r²SCAN, with Löwdin's projections of the states", "program": "our DFT code", "known_error": "In our tests on 61 crystals, our DFT code and VASP agreed within 0.05 eV on a centre and 1 point on a share nine times in ten, but another choice of orbitals often changes a share by 10 to 60% of itself, and typically moves a centre by 0.1 eV, or by 0.3 for an early metal's d and 0.7 for a metal's p."}, "notes": ["Our DFT code projects the states on free atoms' orbitals, made orthogonal by Löwdin's method, and our own script averages over energy, so counts and shares are approximate.", "A shell's centre is the mean energy of the middle 80% of its filled states, over all its element's atoms, and its marks are the means around their 10% and 90% points. Its count includes its share of the bonds, so a formally empty shell has one too.", "Energies are from the Fermi level, and states are counted down to −12 eV, or −17 for Ge 4s, Ge 4p and P 3p. A shell may have gaps between its marks, so its centre is a mean and needn't be a level. Weight in a distant band can pull a mark far out, and the centre too.", "Densities of states are of both spins, and are converged to about 5%, except beside narrow peaks and in dips. Those at the Fermi level are averaged over about 0.1 eV, so beside a steep edge they take in its tail.", "The rest of the states lies in shells that aren't named, such as most elements' outer s, or in no orbital, as between the atoms. Most metals' empty p shells aren't projected on, so their neighbours' counts and shares take in part of that weight."], "caution": "The crystal's structure or ground state is in some doubt; see the notes after the results.", "values": {"filled_shells": {"Cu 3d": {"electrons_per_atom": 9.7, "centre_eV": -3.64, "lower_mark_eV": -4.9, "upper_mark_eV": -2.0}, "Ge 4s": {"electrons_per_atom": 1.3, "centre_eV": -10.76, "lower_mark_eV": -14.3, "upper_mark_eV": -5.8}, "Ge 4p": {"electrons_per_atom": 2.4, "centre_eV": null, "lower_mark_eV": null, "upper_mark_eV": -2.7}, "P 3p": {"electrons_per_atom": 3.7, "centre_eV": -4.61, "lower_mark_eV": -8.5, "upper_mark_eV": -1.6}}, "states_at_the_fermi_level_per_eV_per_atom": 0.033, "mean_states_per_eV_per_atom_in_ranges_from_the_fermi_level": {"−1.5 to 0 eV": 0.16, "−0.3 to 0 eV": 0.045, "0 to 0.3 eV": 0.045, "0 to 1.5 eV": 0.4}, "shares_at_the_fermi_level_percent": {"P 3p": 59, "Cu 3d": 16, "Ge 4s": 8, "Ge 4p": 7, "the rest": 11}, "states_at_the_fermi_level_per_eV_per_atom_of_its_element": {"Cu 3d": 0.031, "Ge 4s": 0.008, "Ge 4p": 0.006, "P 3p": 0.039}}, "structure": {"cell": {"a": 3.784, "b": 11.306, "c": 5.366}, "sites": [["Cu", "2a", 0, 0, 0], ["Ge", "4d", 0, 0.3371, 0.0149], ["P", "2b", 0, 0.5, 0.2722], ["P", "4d", 0, 0.1613, 0.2476]], "relaxed_in": "r²SCAN", "starting_structure": "a calculated one from the Alexandria database"}, "ground_state": {"method": "r²SCAN", "program": "our DFT code", "energy_above_hull_meV_per_atom": 5, "magnetic_order": "none"}, "notes_on_the_results": {"notes": ["Part of Ge 4p lies far down, among the s bands, which pull its lower mark down to −12.5 eV, and can pull its centre too, which comes out at −6.18 eV, so neither is given as a value.", "Within 1.5 eV of the Fermi level the density of states, per eV and atom and averaged over about 0.1 eV, is highest (0.73) at +1.30 eV. Within 1.5 eV of the Fermi level it is lowest (0.021) at +0.05 eV.", "The remaining notes are on the crystal's structure and ground state.", "The crystal lies 5 meV per atom above another structure of this formula, one from Alexandria in space group Cc.", "The ground state's bands, in r²SCAN, touch or overlap only slightly, and that functional can close a real gap."]}, "run_times": {"this_property": ["Our DFT code, r²SCAN single point with density of states (6 atoms, 10×10×10 k-mesh, 18×18×18 k-mesh for the density of states): 35 s on 16 vCPUs (AMD EPYC)."]}}